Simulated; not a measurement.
{"step": "AlH(iPr-amd)* → AlH* + iPr-amd*", "abbreviations": {"iPr-amd": "N,N'-diisopropylacetamidinate, C8H17N2"}, "face": "NiAl(100)", "about": "Part of a network of reactions for the thermal atomic layer deposition of NiAl on itself. The slab was cut from the crystal at rev-vdW-DF2's lattice (a = 2.881 Å), and is 8.6 Å thick, with its lowest 57% of atoms held and Al outermost. In rev-vdW-DF2 its surface energy is 26% above that of the lowest face that was tried, (110), at chemical potentials midway between those of the film's equilibria with its two neighbouring solids. In rev-vdW-DF2's tests of this slab with Cl, CO and an adatom, a finer k-mesh than the energies' moved an energy of adsorption by up to 0.02 eV (1.4%), a wider cell (where the site was the same) by 0.007 eV (0.4%), and more held layers by 0.03 eV (1.9%), where the percentages are of those energies' mean size.", "method": "Plane-wave PAW DFT in our DFT code. rev-vdW-DF2 made the structures and vibrations, from starts that learned potentials proposed, and r²SCAN+rVV10, optB88-vdW and RPBE are single points on those structures. optB88-vdW is close kin to rev-vdW-DF2, so their agreement shows little, and RPBE has no dispersion, so it binds large fragments too weakly. A star marks what is adsorbed. Each fragment is alone in its cell on a clean face, where a film that grows is crowded and rough. Energies are electronic, with no zero-point energy unless they say so. The slab is Al72Ni54, with its lowest 72 atoms held, in a cell of 1.49 nm² by 27.5 Å, with a dipole correction. Its k-mesh is 2×2 shifted for structures and 3×3 shifted for energies, which are extrapolated from a Gaussian smearing of 0.2 eV. Each energy had a search for lower electronic states. rev-vdW-DF2's also tested for a magnet, and the other methods have spin only where it found one. Wavenumbers are with the slab held still, so by the reduced mass the stretch of a bond to one of its atoms is too low, by up to about half where that atom is much the lighter. Reactants and products are each at their lowest found, and apart, from runs that aren't among those timed here. Atoms count as bonded within 1.22 times the sum of their covalent radii plus 0.1 Å, and hollows of different stacking aren't told apart.", "search": "The learned potential PET-MAD began 32 scans, and refined the lowest, which it also tried at 24 other places. Another learned potential climbed from 32 copies of the lowest tops. DFT tried 3 of the lowest paths, and a lower one may exist. Moves between sites and conformers are taken to be faster than the step. One calculator jumped between all these structures, which is the likely cause of any warning on its trajectory's energy.", "known_errors": ["Against 15 barriers of small molecules on Ru, Rh, Ir and NiAl, derived from measurements (three are those of functionals that match molecular beams, one of them RPBE), the mean absolute error was 0.41 eV (46% of the mean size) in rev-vdW-DF2, 0.50 (55%) in r²SCAN+rVV10, 0.35 (39%) in optB88-vdW and 0.16 (18%) in RPBE. On average rev-vdW-DF2 put the 7 from the gas 0.56 eV (77%) too low, the 5 splittings on the surface 0.29 eV (31%) too low and the 3 recombinations 0.28 eV (22%) too high. In rev-vdW-DF2, 29 differences between them of over 0.2 eV (0.87 on average) were 58% off, and 86% had the right sign. So rev-vdW-DF2 missed our pass mark (0.2 eV and 25%, with differences under 50% off and 85% right in sign). RPBE met it. Trends between faces are barely tested. No measured case had a halogen, a precursor or a large ligand, or was on Mo or a silicide.", "In all 26 whole reactions that were checked against tabulated enthalpies (of metal halides, carbonyls and RuO₄), all four methods put the way from the gaseous precursor to the film too far uphill, by a mean 1.6 to 1.9 eV a molecule (47% to 57% of the mean size). Their spread doesn't show this error, and how it's shared among the steps is unknown.", "A random 162 steps were searched again on PET-MAD alone, about three times as hard and from another seed. In rev-vdW-DF2 its top was over 0.1 eV lower (about 14% of a typical barrier) in 24, and that much higher in 11. Only 10 of the lower ones were converged saddles that lead to the products, and those were at most 0.5 eV lower.", "As a test of the program alone, VASP made r²SCAN+rVV10 single points on the same structures for 1099 steps of smaller fragments without spin. Its barriers differed from our DFT code's by a mean 0.004 eV (0.6% of their mean size), and by at most 0.03."], "outcome": "The top is a saddle that was converged on DFT's forces, with a negative curvature along its mode. DFT relaxations from its two sides gave the structures before and after it. Those could stop at 0.05 eV/Å, so either may be a shelf and no true minimum.", "top_above_the_reactants_eV": {"rev-vdW-DF2": 0.83, "r²SCAN+rVV10": 0.93, "optB88-vdW": 0.89, "RPBE": 0.45, "range": "0.48 eV, 62% of their mean size (0.10 eV without RPBE)"}, "reaction_energy_eV": {"rev-vdW-DF2": -0.34, "r²SCAN+rVV10": -0.32, "optB88-vdW": -0.31, "RPBE": -0.94, "range": "0.63 eV, 132% of their mean size (0.03 eV without RPBE)", "signs": "agree"}, "rates": {"about": "By transition-state theory, at kT/h over the highest in free energy of the top and the two sides, with no tunnelling, diffusion or count of equivalent paths. Where two fragments meet, a constant is per site, and is to be multiplied by both coverages. The adsorbate's atoms vibrate harmonically on a rigid slab, with imaginary modes and those under 50 cm⁻¹ raised to that, which understates the entropy of what is loosely bound.", "°C": [200, 300, 400], "forward": {"rev-vdW-DF2_zero_point_change_to_the_top_eV": 0.01, "rev-vdW-DF2_prefactor_over_the_top_at_300_°C_per_s": "9.3e+13", "log10_rate_constant_per_s": {"rev-vdW-DF2": [4.9, 6.6, 7.7], "r²SCAN+rVV10": [3.9, 5.7, 7.0], "optB88-vdW": [4.3, 6.0, 7.2], "RPBE": [8.9, 9.9, 10.5], "range": [5.0, 4.2, 3.5], "range_without_RPBE": [1.0, 0.9, 0.7]}}, "backward": {"rev-vdW-DF2_zero_point_change_to_the_top_eV": -0.01, "rev-vdW-DF2_prefactor_over_the_top_at_300_°C_per_s": "2.3e+12", "log10_rate_constant_per_s": {"rev-vdW-DF2": [0.0, 2.1, 3.7], "r²SCAN+rVV10": [-0.9, 1.4, 3.1], "optB88-vdW": [-0.3, 1.9, 3.5], "RPBE": [-2.4, 0.2, 2.0], "range": [2.4, 1.9, 1.7], "range_without_RPBE": [0.9, 0.7, 0.6]}}}, "in_rev-vdW-DF2": {"apart": {"AlH(iPr-amd)*": "Al to 3 Al; C to 1 Al; N to 1 Al (×2)", "AlH*": "Al to 4 Al", "iPr-amd*": "N to 1 Al (×2)"}, "along_the_path": {"before": {"eV_against_the_top_on_the_structures_mesh": -0.02, "parting_Al1–N18_Å": 2.17, "bonded": "Al to 4 Al; N to 1 Al (×2)"}, "top": {"eV_against_the_top_on_the_structures_mesh": 0.0, "parting_Al1–N18_Å": 2.47, "bonded": "Al to 4 Al; N to 1 Al (×2)"}, "after": {"eV_against_the_top_on_the_structures_mesh": -0.07, "parting_Al1–N18_Å": 3.16, "bonded": "Al to 4 Al; N to 1 Al (×2)"}}, "at_the_top": {"bonds_to_the_slab_Å": {"Al1–Al(s)": [2.64, 2.67, 2.77, 2.85], "N7–Al(s)": [1.99], "N18–Al(s)": [2.0]}, "own_bonds_Å": {"C2–C6": 1.51, "C6–N7": 1.33, "N7–C8": 1.5, "C8–C10": 1.53, "C8–C14": 1.54, "Al1–N18": 2.47, "C6–N18": 1.38, "N18–C19": 1.52, "C19–C21": 1.53, "C19–C25": 1.53, "Al1–H29": 1.61}, "bader_charge_e": -0.95, "bader_charges_e": {"Al1": 0.9, "C2": 0.0, "C6": 0.96, "N7": -1.34, "C8": 0.3, "C10": 0.02, "C14": 0.01, "N18": -1.39, "C19": 0.28, "C21": 0.02, "C25": -0.0}, "work_function_eV": {"clean": 4.24, "with_it": 3.55}, "largest_move_of_a_slab_atom_Å": 0.18, "wavenumbers_cm-1": "46i 48 62 84 88 93 110 127 136 148 154 172 180 213 215 232 240 251 272 326 333 382 389 425 441 459 483 551 588 609 699 754 792 860 885 896 907 919 938 967 998 1015 1095 1098 1103 1120 1138 1148 1245 1281 1285 1337 1344 1352 1354 1367 1371 1376 1413 1415 1418 1426 1435 1439 1442 1445 1454 1458 1491 1776 2804 2839 2915 2927 2944 2947 2965 2981 2988 2999 3003 3004 3007 3015 3025 3036 3129", "structure_Å": "Al1 0.00 0.00 1.93; C2 -2.73 1.03 4.23; H3 -1.67 0.78 4.39; H4 -3.34 0.33 4.82; H5 -2.92 2.03 4.61; C6 -3.03 0.91 2.76; N7 -3.75 1.80 2.10; C8 -4.41 2.94 2.81; H9 -4.93 3.47 1.99; C10 -5.53 2.48 3.75; H11 -6.21 1.79 3.23; H12 -5.15 1.98 4.65; H13 -6.12 3.35 4.07; C14 -3.48 4.00 3.42; H15 -3.29 3.86 4.49; H16 -2.51 4.03 2.89; H17 -3.94 5.00 3.29; N18 -2.46 -0.17 2.10; C19 -2.73 -1.52 2.77; H20 -2.55 -2.22 1.93; C21 -1.80 -2.01 3.88; H22 -0.74 -2.00 3.58; H23 -1.90 -1.45 4.82; H24 -2.07 -3.06 4.09; C25 -4.19 -1.68 3.18; H26 -4.44 -2.75 3.26; H27 -4.41 -1.23 4.16; H28 -4.88 -1.23 2.44; H29 0.22 0.17 3.51; Al(s) -2.20 -0.20 0.12; Al(s) 1.87 -0.14 0.03; Al(s) -0.13 -2.10 0.13; Al(s) -0.16 1.85 0.06; Al(s) -4.16 1.82 0.15"}}, "notes": ["Whatever has over nine atoms other than H is in a wider cell than the rest. Each energy is taken against its own cell's clean slab."], "run_times": ["a search for a fragment's poses with the learned potential PET-MAD (155 atoms): 1,089 s on 16 vCPUs (Intel Xeon).", "a search for a step's saddles with the learned potential PET-MAD (155 atoms): 2,775 s on 16 vCPUs (AMD EPYC).", "rev-vdW-DF2 search for a saddle and its ends in our DFT code, with the learned potential PET-MAD choosing the steps, 2 runs (155 atoms): 844 to 1,230 s each on 16 vCPUs (AMD EPYC, Intel Xeon).", "rev-vdW-DF2 relaxation of a slab in our DFT code (126 atoms): 69 s on 16 vCPUs (Intel Xeon).", "rev-vdW-DF2 single point on a slab in our DFT code, with a search for lower electronic states, 3 runs (126 to 155 atoms): 41 to 1,349 s each on 16 vCPUs (AMD EPYC, Intel Xeon).", "r²SCAN+rVV10 single point on a slab in our DFT code, with a search for lower electronic states, 2 runs (126 to 155 atoms): 256 to 311 s each on 16 vCPUs (AMD EPYC, Intel Xeon).", "optB88-vdW single point on a slab in our DFT code, with a search for lower electronic states, 2 runs (126 to 155 atoms): 226 to 259 s each on 16 vCPUs (Intel Xeon).", "RPBE single point on a slab in our DFT code, with a search for lower electronic states, 2 runs (126 to 155 atoms): 63 to 196 s each on 16 vCPUs (AMD EPYC, Intel Xeon).", "searches for saddles and their ends with a learned potential, and not DFT (155 atoms): 39 s on one shared H100.", "rev-vdW-DF2 force constants of an adsorbate by finite differences in our DFT code, 5 runs (155 atoms): 634 to 1,493 s each on 16 vCPUs (AMD EPYC, Intel Xeon)."]}